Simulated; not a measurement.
{"formula": "Sr8P5H", "space_group": "I-4", "property": "band gap", "method": {"name": "HSE06, without phonons or spin–orbit coupling, but for the values that name the coupling", "program": "dft", "known_error": "In our tests on 150 semiconductors to which it gave 1 to 4 eV, HSE06 missed the measured gap by 0.3 eV on average, and was up to about 1 eV too narrow in ionic ones."}, "notes": ["HSE06's band edges were sought on its k-mesh, at points where the ground state's bands lie at or near their edges, and where its own levels pointed to a narrower gap. So a place that symmetry doesn't fix is usually taken from those bands, and is only rough.", "Coordinates of k are in the reciprocal axes of the conventional cell."], "structure": {"cell": {"a": 9.172, "c": 9.235}, "sites": [["Sr", "8g", 0.0678, 0.1788, 0.3052], ["Sr", "8g", 0.0714, 0.3111, 0.9297], ["P", "2a", 0, 0, 0], ["P", "8g", 0.1317, 0.2489, 0.6188], ["H", "2c", 0, 0.5, 0.25]], "relaxed_in": "r²SCAN+rVV10", "starting_structure": "a calculated one from the Alexandria database"}, "values": {"band_gap_eV": 2.18, "gap_type": "indirect", "valence_top_at": "Γ", "conduction_bottom_at": "zone-boundary point k = (0.5, 0.5, 0)", "least_direct_gap_eV": 2.39, "least_direct_gap_at": "near k = (0, 0, 0.29)", "band_gap_with_spin_orbit_eV": 2.17}, "ground_state": {"method": "r²SCAN+rVV10", "program": "dft", "energy_above_hull_meV_per_atom": 28, "band_gap_eV": 1.8, "magnetic_order": "none"}, "notes_on_the_results": {"notes": ["The gap with spin–orbit coupling is HSE06's, less the 0.01 eV that the coupling takes from the gap in r²SCAN on this structure."]}, "run_times": {"this_property": ["HSE06 single point with band energies (14 atoms, 3×3×3 k-mesh, bands at 6 k-points): 32 s on 16 vCPUs (AMD EPYC).", "r²SCAN single point, 2 runs (14 atoms): 5 s (3×3×3 k-mesh) and 31 s (96 k-points) on 4 vCPUs (Intel Xeon).", "r²SCAN single point with band energies, 2 runs (14 atoms, 3×3×3 k-mesh): 18 s (bands at 14 k-points) and 31 s (bands at 44 k-points) on 4 vCPUs (Intel Xeon).", "r²SCAN+SOC single point with band energies (14 atoms, 3×3×3 k-mesh, with a search for the band edges over many further k-points): 33 s on 16 vCPUs (AMD EPYC).", "Together these used 23 vCPU-minutes.", "Of these, the runs added for a study of the band edges with spin–orbit coupling (methods run: r²SCAN, r²SCAN+SOC) used 14 vCPU-minutes.", "A calculation may also rest on runs that weren't added for it."]}}